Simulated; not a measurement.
{"formula": "NaCuI2Br6", "space_group": "P-1", "property": "relaxed structure and formation energy", "method": {"name": "r²SCAN+rVV10", "program": "dft"}, "notes": ["The values with spin–orbit coupling rest on a further run, with no atom moved. All the others leave it out. The states at the Fermi level that it has with the coupling are averaged over about 0.1 eV.", "The hull is built from a list of measured and predicted phases of these elements, in the same method. Most of those were relaxed by a learned potential and then loosely by DFT, which in a few left the potential's cell as it was.", "In our tests the cohesive energies of 22 transition metals missed by 0.4 eV per atom on average, and a compound carries its elements' errors in proportion.", "A label such as Br1 counts that element's sites, in the structure's order.", "The formation energy is relative to bcc Na, fcc Cu, solid I₂ and solid Br₂.", "Our list of phases has no other structure of this formula, so none was compared.", "r²SCAN+rVV10 puts Cu's and Ag's filled d levels too high, so such a compound's gap is typically 1 to 2 eV too narrow, and can close.", "With spin–orbit coupling a gap in r²SCAN+rVV10 is usually too narrow, so it needn't be nearer the real one than the gap without."], "caution": "Some of these results are doubtful; see the notes after them.", "structure": {"cell": {"a": 6.196, "b": 7.287, "c": 8.117, "alpha": 104.32, "beta": 111.33, "gamma": 102.51}, "sites": [["Na", "1a", 0, 0, 0], ["Cu", "1g", 0, 0.5, 0.5], ["I", "2i", 0.3273, 0.7387, 0.1654], ["Br", "2i", 0.125, 0.7831, 0.4177], ["Br", "2i", 0.1926, 0.3135, 0.3647], ["Br", "2i", 0.498, 0.2745, 0.0883]], "relaxed_in": "r²SCAN+rVV10", "before_relaxation": {"source": "a calculated one from the Alexandria database", "space_group": "P1", "cell": {"a": 6.586, "b": 7.709, "c": 8.407, "alpha": 104.92, "beta": 104.09, "gamma": 107.07}, "sites": [["Na", "1a", 0, 0, 0], ["Cu", "1a", 0.994, 0.5082, 0.4969], ["I", "1a", 0.3279, 0.7518, 0.1667], ["I", "1a", 0.661, 0.2671, 0.8279], ["Br", "1a", 0.1246, 0.7899, 0.418], ["Br", "1a", 0.1649, 0.3334, 0.3428], ["Br", "1a", 0.4741, 0.2763, 0.0757], ["Br", "1a", 0.5139, 0.7436, 0.9182], ["Br", "1a", 0.82, 0.6822, 0.6484], ["Br", "1a", 0.8685, 0.2291, 0.5797]]}}, "values": {"formation_energy_eV_per_atom": -0.441, "energy_above_hull_meV_per_atom": 75, "cohesive_energy_eV_per_atom": 2.15, "band_gap_eV": 0.1, "gap_is_direct": false, "least_direct_gap_eV": 0.15, "density_g_per_cm3": 4.38, "volume_Å3_per_atom": 31.11, "magnetic_order": "none", "formation_energy_with_spin_orbit_eV_per_atom": -0.445, "band_gap_with_spin_orbit_eV": 0.0, "states_at_fermi_level_with_spin_orbit_per_eV_per_atom": 0.22, "dimensions_of_bonding": 3, "is_polar": false, "nearest_neighbours_Å": {"Cu–Br": 2.32, "I–Br": 2.64, "Na–Br": 2.88}, "neighbours": {"Na": "4 Br (2 at 2.88 and 2 at 3.01 Å) and 2 I at 3.24 Å [NaBr₄I₂ octahedron, angles 71 to 109°]", "Cu": "6 Br (2 at 2.32, 2 at 2.38 and 2 at 3.32 Å) [CuBr₄ square, angles 85 to 95°]", "I": "2 Br at 2.64 and 2.75 Å (174° apart) and 1 Na at 3.24 Å", "Br1": "1 Cu at 2.38 Å and 1 I at 2.75 Å (Cu–Br–I 118°)", "Br2": "1 Cu at 2.32 Å and 1 Na at 2.88 Å", "Br3": "1 I at 2.64 Å, 1 Na at 3.01 Å and 1 Cu at 3.32 Å"}, "lowest_mixture_of_other_formulas": [{"formula": "CuBr2", "space_group": "C2/m", "share_of_atoms": 0.3, "formation_energy_eV_per_atom": -0.422, "structure_is_from": "the Materials Project"}, {"formula": "IBr", "space_group": "Cmcm", "share_of_atoms": 0.3, "formation_energy_eV_per_atom": -0.07, "structure_is_from": "the Materials Project"}, {"formula": "IBr3", "space_group": "P-1", "share_of_atoms": 0.2, "formation_energy_eV_per_atom": -0.043, "structure_is_by_analogy": true}, {"formula": "NaBr", "space_group": "Fm-3m", "share_of_atoms": 0.2, "formation_energy_eV_per_atom": -1.8, "structure_is_from": "the Materials Project"}], "energy_above_that_mixture_meV_per_atom": 75}, "notes_on_the_results": {"notes": ["DFT reaches this structure both by itself and after a learned potential has taken the relaxation's first steps. No distortion of lower symmetry was looked for, except any that an order of spins or orbitals brings, so the crystal may be unstable against one.", "With a gap as narrow as this crystal's, r²SCAN+rVV10 can put the wrong valley lowest, as it does in Ge.", "The crystal's relaxation began in space group P1 with 10 atoms in the primitive cell, and ended within 0.03 Å of the higher symmetry of space group P-1.", "Through its 4 Br, Na shares corners with 4 Cu. Through its 6 Br, Cu shares corners with 4 Na. That count leaves out I.", "No lower state came from starting with parallel or opposed spins.", "The band gap is indirect, from a point near k = (0.32, 0.17, 0.03) to a point near k = (0.13, 0.4, 0.07). At their nearest, the two edges' k-points lie 0.25 Å⁻¹ apart. The least direct gap lies at a point near k = (0.19, 0.33, 0.04). Here k is in the reciprocal axes of the conventional cell.", "With spin–orbit coupling any gap is at most 0.04 eV."], "on_the_method": {"known_error": "On compounds with a large volume per atom in our tests, it missed measured formation enthalpies by 0.06 eV per atom and volumes by 1.7% on average. Its competing phases and elements may have used any of our builds. Put on one zero, their energies agreed within 0.13 meV per atom in nine of ten, but about one magnetic run in fifty ended in another state."}}, "run_times": {"relaxation_and_ground_state": ["The learned potential PET-MAD, first guess at the structure, which DFT may not use (10 atoms): 13 s on 4 vCPUs (AMD EPYC).", "r²SCAN+rVV10 single point, 13 runs: from 9 s (10 atoms, 45 k-points, spin-polarised, light settings) to 29 s (20 atoms, 24 k-points, spin-polarised, light settings) on 16 vCPUs (Intel Xeon), summing to 3.8 min.", "r²SCAN+rVV10 single point, 6 runs (10 atoms): from 14 s (48 k-points, light settings) to 27 s (45 k-points) on 4 vCPUs (Intel Xeon), summing to 1.9 min.", "r²SCAN+rVV10 relaxation, 4 runs (10 atoms): from 7 s (36 k-points, 2 steps) to 32 s (72 k-points, 12 steps) on 16 vCPUs (Intel Xeon), summing to 98 s.", "r²SCAN+rVV10 single point with band energies, 3 runs (10 atoms, 80 k-points): from 20 s (bands at 30 k-points) to 32 s (bands at 261 k-points) on 16 vCPUs, summing to 78 s.", "r²SCAN+rVV10+SOC single point with band energies (10 atoms, 45 k-points, bands at 15 k-points): 21 s on 16 vCPUs (Intel Xeon).", "r²SCAN+rVV10+SOC single point with density of states (10 atoms, 75 k-points, 600-point k-mesh for the density of states): 6.1 min on 16 vCPUs (Intel Xeon).", "Together these used 3.7 vCPU-hours."]}}